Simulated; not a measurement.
{"formula": "Sc2O3", "space_group": "C2/m", "property": "Seebeck coefficient against doping and temperature", "of": {"carriers": "holes"}, "method": {"name": "Boltzmann equation at a constant relaxation time, on r²SCAN's bands with spin–orbit coupling", "program": "The DFT code and BoltzTraP2 26.3.1"}, "notes": ["BoltzTraP2 interpolated the bands from 161 k-points that symmetry leaves distinct, and misses further points near the edges by about 1 meV.", "Each mass is that of one parabolic band with as many holes and the same conductivity or Seebeck coefficient.", "The values without an axis are for grains of all orientations side by side. In so low a symmetry the axes are the conductivity's principal ones, which are found anew at each doping and temperature.", "While one sign of carrier conducts, the coefficient depends on how the relaxation time changes with energy, and not on its length. The second set of values has scattering in proportion to the density of states, which in doped crystals missed measurements by more, nearly always falling short, and sometimes had the wrong sign.", "Doping only moves the Fermi level in the static crystal's bands, which is crude at 10²¹ per cm³. Phonon drag and polarons are left out, and whether the crystal can be so doped or so heated isn't calculated.", "The remaining notes are on the crystal's structure and ground state.", "The gap in r²SCAN is typically 20 to 30% too narrow, by our tests."], "caution": "Some of these results are doubtful; see the notes after them.", "structure": {"cell": {"a": 13.244, "b": 3.192, "c": 7.995, "beta": 100.61}, "sites": [["Sc", "4i", 0.1358, 0, 0.4867], ["Sc", "4i", 0.1917, 0, 0.1365], ["Sc", "4i", 0.4689, 0, 0.184], ["O", "2a", 0, 0, 0], ["O", "4i", 0.033, 0, 0.6586], ["O", "4i", 0.2907, 0, 0.3785], ["O", "4i", 0.3263, 0, 0.0349], ["O", "4i", 0.3741, 0, 0.7206]], "relaxed_in": "r²SCAN", "starting_structure": "a calculated one from the Open Quantum Materials Database"}, "values": {"net_doping_per_cm3": [1e+18, 1e+19, 1e+20, 1e+21], "seebeck_coefficient_microvolt_per_K": {"300 K": [589, 393, 211, 101], "600 K": [731, 534, 341, 177], "900 K": [806, 608, 411, 227]}, "seebeck_coefficient_with_scattering_by_density_of_states_microvolt_per_K": {"300 K": [503, 307, 127, 13], "600 K": [621, 424, 231, 75], "900 K": [699, 501, 305, 131]}, "seebeck_coefficient_by_axis_microvolt_per_K": {"best conducting": {"300 K": [575, 378, 196, 106], "600 K": [738, 540, 347, 180], "900 K": [810, 612, 415, 229]}, "second": {"300 K": [595, 399, 217, 83], "600 K": [707, 509, 316, 162], "900 K": [790, 592, 396, 220]}, "third": {"300 K": [615, 418, 234, 122], "600 K": [763, 566, 371, 193], "900 K": [821, 623, 425, 232]}}, "conductivity_over_relaxation_time_1e18_per_ohm_m_s": {"300 K": [0.014, 0.14, 1.3, 9.1], "600 K": [0.0097, 0.097, 0.95, 8.0], "900 K": [0.0076, 0.076, 0.76, 6.9]}, "conductivity_over_relaxation_time_by_axis_1e18_per_ohm_m_s": {"best conducting": {"300 K": [0.019, 0.19, 1.7, 11], "600 K": [0.012, 0.12, 1.1, 10], "900 K": [0.0095, 0.094, 0.94, 8.7]}, "second": {"300 K": [0.016, 0.16, 1.5, 10], "600 K": [0.011, 0.11, 1.1, 8.4], "900 K": [0.008, 0.08, 0.79, 7.0]}, "third": {"300 K": [0.007, 0.07, 0.69, 5.8], "600 K": [0.0062, 0.062, 0.62, 5.7], "900 K": [0.0055, 0.055, 0.55, 5.1]}}, "fermi_level_below_the_valence_band_top_eV": {"300 K": [-0.11, -0.05, 0.02, 0.12], "600 K": [-0.3, -0.18, -0.06, 0.09], "900 K": [-0.52, -0.34, -0.16, 0.03]}, "conductivity_mass_in_electron_masses": {"300 K": [2.0, 2.0, 2.2, 3.1], "600 K": [2.9, 2.9, 3.0, 3.5], "900 K": [3.7, 3.7, 3.7, 4.1]}, "seebeck_mass_in_electron_masses": {"300 K": [2.1, 2.1, 2.3, 3.6], "600 K": [3.2, 3.2, 3.3, 3.9], "900 K": [3.7, 3.8, 3.8, 4.0]}, "highest_power_factor_over_relaxation_time_1e10_W_per_m_K2_s": {"300 K": 9.3, "600 K": 25, "900 K": 36}, "doping_at_that_power_factor_per_cm3": {"300 K": 1e+21, "600 K": 1e+21, "900 K": 1e+21}, "seebeck_coefficient_at_that_power_factor_microvolt_per_K": {"300 K": 101, "600 K": 177, "900 K": 227}, "gap_of_these_bands_eV": 4.05}, "ground_state": {"method": "r²SCAN", "program": "dft", "energy_above_hull_meV_per_atom": 66, "magnetic_order": "none"}, "notes_on_the_results": {"notes": ["The bands have a gap of 4.05 eV, against a gap of 4.05 eV without spin–orbit coupling.", "Within 0.3 eV of their top, the valence bands have maxima at Γ (one valley), at Γ (one valley, 0.15 eV lower) and at the zone-boundary point k = (0, 0, 0.5) (one valley, 0.19 eV lower). Here k is in the reciprocal axes of the conventional cell. Valleys with a barrier of under 15 meV between them count as one.", "The highest power factor is sought among the dopings of 10¹⁷ to 10²¹ per cm³ that give the coefficient the carriers' own sign, and leave the Fermi level within 0.5 eV of the gap. At 300, 600 and 900 K it is still rising at one of those limits.", "The remaining notes are on the crystal's structure and ground state.", "The crystal lies 66 meV per atom above another structure of this formula, a measured one (COD 4501808) in space group Ia-3."], "on_the_method": {"known_error": "In our only tests with gaps over 1 eV in r²SCAN, on three oxides and TiCoSb, whose gaps reach 2.2 eV, it fell short of all 14 measured coefficients, typically by a third."}}, "run_times": {"this_property": ["r²SCAN+SOC single point with band energies, 2 runs (15 atoms, 60 k-points): 21 s (bands at 69 k-points) and 40 s (bands at 132 k-points) on 16 vCPUs (AMD EPYC).", "BoltzTraP2, band interpolation and Boltzmann transport (15 atoms, 13 bands, 161 irreducible k-points): 8 s on 4 vCPUs (AMD EPYC).", "BoltzTraP2, band interpolation and search for valleys (15 atoms, 13 bands, 161 irreducible k-points): 3 s on 4 vCPUs (AMD EPYC).", "Together these used 17 vCPU-minutes."]}}